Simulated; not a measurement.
{"formula": "Ti3SnO8", "space_group": "Immm", "property": "lattice thermal conductivity", "of": {"temperature_K": 300}, "method": {"name": "harmonic phonons by finite displacements in r²SCAN", "program": "Our DFT code for the forces and phonopy 4.13 for the interpolation, with our own scripts for the force constants and sums", "known_error": "In our tests of r²SCAN, 11 of 136 crystals with a measured structure had an imaginary mode, and in 7 crystals whose lowest mode was at 20i to 73i cm⁻¹, VASP's lay within 9 cm⁻¹ of it."}, "notes": ["Wavevectors q are in the reciprocal axes of the conventional cell.", "The values leave out spin–orbit coupling.", "The remaining notes are on the crystal's structure and ground state.", "Another structure of this formula, one from Alexandria in space group P2, lies 14 meV per atom below the crystal.", "The gap in r²SCAN is typically 20 to 30% too narrow, by our tests."], "caution": "Some of these results are doubtful; see the notes after them.", "values": {"conductivity_W_per_m_K": null}, "structure": {"cell": {"a": 6.032, "b": 6.565, "c": 6.568}, "sites": [["Ti", "2a", 0, 0, 0], ["Ti", "4f", 0.2513, 0.5, 0], ["Sn", "2b", 0, 0.5, 0.5], ["O", "4i", 0, 0, 0.3072], ["O", "4j", 0.5, 0, 0.3105], ["O", "8n", 0.2384, 0.1997, 0]], "relaxed_in": "r²SCAN", "starting_structure": "an ordered model of a disordered alloy, made by putting other elements into a structure from the Materials Project or the Crystallography Open Database and relaxing it with the learned potential PET-OMat"}, "ground_state": {"method": "r²SCAN", "program": "our DFT code", "energy_above_hull_meV_per_atom": 37, "magnetic_order": "none"}, "notes_on_the_results": {"notes": ["No conductivity was calculated, since the Boltzmann equation needs every phonon to be real.", "There are imaginary modes at 5 of the 5 wavevectors that were calculated. The lowest calculated mode is 93i cm⁻¹ at q = (1/2, 1/2, 0). It has 98% of its kinetic energy on Ti, and moves the atoms mostly along c. Ti moves furthest. So the crystal would distort at 0 K, unless zero-point motion prevents it. Heat can make such a structure stable, which harmonic phonons can't show."]}, "run_times": {"this_property": ["Our DFT code, r²SCAN single point (12 atoms, 6×6×6 k-mesh): 9 s on 4 vCPUs (AMD EPYC).", "Our DFT code, r²SCAN single point, 55 runs: from 7 s (12 atoms, 6×6×6 k-mesh) to 23 s (24 atoms, 108 k-points) on 16 vCPUs (AMD EPYC), summing to 15 min.", "Our DFT code, r²SCAN DFPT permittivity and Born charges with their ground state (12 atoms, 108 k-points, 108-point k-mesh for the density and further k-points of its own for the field's response): 10 s on 16 vCPUs (AMD EPYC).", "phonopy, phonon spectrum and thermal properties from given force constants (12 atoms): 26 s on 4 vCPUs (Intel Xeon).", "phonopy, phonon density of states from given force constants (12 atoms): 12 s on 4 vCPUs (Intel Xeon).", "Together these used 4.0 vCPU-hours."]}}